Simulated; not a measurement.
{"formula": "MnAu4Zn5", "space_group": "P4/mmm", "property": "Bader charges", "method": {"name": "r²SCAN, with Bader's analysis of the density", "program": "our DFT code", "known_error": "In our tests on over 100 crystals, our DFT code's and VASP's mean charges of an element differed by 0.01 e in the median, and by about 0.3 e at most, in perchlorates, where our DFT code's match a calculation with all the electrons."}, "notes": ["Sites are numbered by element in the order of the structure's list, and are given only where an element's atoms differ by 0.05 e or more.", "A Bader charge is not an oxidation state: in a salt it's usually smaller, and in an alloy it also counts how the atoms share the space.", "Our own script averages the atoms' charges, and gives any maximum of the density on a bond between two like atoms of a non-metal or metalloid to those atoms.", "Electrons between the atoms, as in an electride, count as an atom's unless the density has a maximum there.", "The values leave out spin–orbit coupling.", "The remaining notes are on the crystal's structure and ground state.", "r²SCAN can give a metal moments that are too large, or that the real one lacks, and can choose the wrong order."], "values": {"mean_charges_e": {"Mn": 0.56, "Au": -0.67, "Zn": 0.43}, "charges_of_unlike_sites_e": {"Au1": -0.71, "Au2": -0.63, "Zn1": 0.62, "Zn2": 0.15, "Zn3": 0.62}, "mean_basin_volumes_Å3": {"Mn": 13.0, "Au": 20.1, "Zn": 12.1}}, "structure": {"cell": {"a": 3.218, "c": 14.863}, "sites": [["Mn", "1a", 0, 0, 0], ["Au", "2g", 0, 0, 0.1923], ["Au", "2g", 0, 0, 0.3969], ["Zn", "1d", 0.5, 0.5, 0.5], ["Zn", "2h", 0.5, 0.5, 0.096], ["Zn", "2h", 0.5, 0.5, 0.2968]], "relaxed_in": "r²SCAN", "starting_structure": "a calculated one from the Alexandria database"}, "ground_state": {"method": "r²SCAN", "program": "our DFT code", "energy_above_hull_meV_per_atom": 36, "magnetic_order": "antiferromagnetic"}, "run_times": {"this_property": ["Our DFT code, r²SCAN single point with Bader charges (20 atoms, 288 k-points, spin-polarised): 43 s on 16 vCPUs (Intel Xeon)."]}}